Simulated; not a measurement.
{"formula": "Fr2AmTe3O12", "space_group": "R-3m", "property": "magnetic ground state among collinear orders", "method": {"name": "r²SCAN", "program": "dft", "known_error": "On compounds of Ce, Yb and the actinides in our tests, it told rightly whether a magnet has a net moment or is an antiferromagnet in 29 of 41, and gave moments to 30 of 43 that have no magnetic order."}, "notes": ["The moments are spins alone, and a site's is that within a sphere whose radius is about 0.4 of its atom's shortest bond.", "A label such as O2 counts that element's sites, in the structure's order.", "The values with spin–orbit coupling rest on a further run, with no atom moved and the spins started along c. All the others leave it out.", "Nearly all the compounds of Am and Fr from which the hull is built are copies of like elements' compounds, so a missing competing phase is likelier than usual.", "A partly filled 5f shell has several states in r²SCAN, and a calculation can end in one that is up to 0.1 eV per atom above the lowest, with another gap and another ranking of the magnetic orders. In our tests against measurement, r²SCAN bound trivalent americium too weakly, by about 0.8 eV for each Am atom, and tetravalent by 0.4. So it can make americium divalent where it really isn't.", "The moments on americium are the spins alone, without the orbital moment. In trivalent americium, the usual kind, the orbital moment cancels the spin, so americium may really have no moment.", "r²SCAN puts the filled 5f levels of americium too high and the empty ones too low, so the real gap may be much wider than r²SCAN's, as it was by 1.5 to 2 eV in our tests of three dioxides.", "With spin–orbit coupling a gap in r²SCAN is usually too narrow, so it needn't be nearer the real one than the gap without."], "caution": "Some of these results are doubtful; see the notes after them.", "values": {"magnetic_order": "antiferromagnetic", "kind_of_order_is_decided_in_this_method": true, "net_moment_μB_per_formula_unit": 0.0, "site_moments_μB": {"Am": [4.57, -4.57], "O2": [0.04, -0.04]}, "with_spin_orbit": {"sizes_of_spin_moments_μB": {"Am": 4.4}}, "without_it_on_the_same_k_points": {"sizes_of_spin_moments_μB": {"Am": 4.57}}, "list_of_orders": [{"order": "the ground state's order (spins opposed in 2/3 of the Am–Am pairs at 7.29 Å and 2/3 at 7.67 Å)", "energy_meV_per_magnetic_atom": -2.3}, {"order": "spins opposed in none of the Am–Am pairs at 7.29 Å and all at 7.67 Å", "energy_meV_per_magnetic_atom": -1.9}, {"order": "spins opposed in 2/3 of the Am–Am pairs at 7.29 Å and 1/3 at 7.67 Å", "energy_meV_per_magnetic_atom": -1.5}, {"order": "parallel spins", "energy_meV_per_magnetic_atom": 0}]}, "structure": {"cell": {"a": 7.289, "c": 19.225}, "sites": [["Fr", "6c", 0, 0, 0.3779], ["Am", "3a", 0, 0, 0], ["Te", "9d", 0.5, 0, 0.5], ["O", "18h", 0.1304, 0.8696, 0.1851], ["O", "18h", 0.1361, 0.8639, 0.9292]], "relaxed_in": "r²SCAN", "starting_structure": "a guess, made by putting other elements into another crystal's structure, with its cell estimated from like compounds, by learned potentials and a fit to DFT's volumes"}, "ground_state": {"method": "r²SCAN", "program": "dft", "energy_above_hull_meV_per_atom": 0}, "notes_on_the_results": {"notes": ["By their coarse meshes of k-points, the list's energies can be several meV off.", "Spins are opposed in 2/3 of the Am–Am pairs at 7.29 Å and in 2/3 at 7.67 Å. The spins form alternating (012) layers, 5.3 Å apart. With its spins parallel, the net moment is 5.00 μB per formula unit, which counts the spin outside the spheres too.", "This is the lowest state found from four collinear starts. The list's distances and energies, per Am, are from rougher runs with fewer k-points, on the structure relaxed from parallel spins. With the full k-points, and relaxed only where that promised a gain, this state lies 2.3 meV per Am below parallel spins. Relaxing this order promised next to no gain, so its structure is the one to which the parallel start relaxed.", "The ground state's band edges weren't searched for again with spin–orbit coupling, so its gap with that may be too wide."]}}